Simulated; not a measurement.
{"formula": "KUTaO6", "space_group": "Imma", "property": "spin–orbit splittings at the band edges", "method": {"name": "r²SCAN with spin–orbit coupling", "program": "dft", "known_error": "In our tests on 11 semiconductors with no atom heavier than tellurium, r²SCAN's split-off energies were typically 5% under the measured ones (in Carrier and Wei, arXiv:cond-mat/0403409), while its gaps are usually too narrow, and its spin splittings have had only one test against measurement (Sakano et al., arXiv:1205.3005)."}, "notes": ["The bands, and so the gap, were made self-consistent with spin–orbit coupling, with no atom moved.", "The crystal has an inversion, which with time reversal keeps every level twofold, so no band's spins are split.", "Coordinates of k are in the reciprocal axes of the conventional cell.", "The remaining notes are on the crystal's structure and ground state.", "Where empty 5f levels set the gap, that in r²SCAN can be far narrower than a hybrid functional's, and we haven't tested it against measurement.", "With spin–orbit coupling a gap in r²SCAN is usually too narrow, so it needn't be nearer the real one than the gap without."], "structure": {"cell": {"a": 7.431, "b": 7.861, "c": 10.717}, "sites": [["K", "4e", 0, 0.25, 0.5682], ["U", "4a", 0, 0, 0], ["Ta", "4c", 0.25, 0.25, 0.25], ["O", "4e", 0, 0.25, 0.3053], ["O", "4e", 0, 0.25, 0.9283], ["O", "16j", 0.1987, 0.0707, 0.1235]], "relaxed_in": "r²SCAN", "starting_structure": "a calculated one from the Alexandria database"}, "values": {"r²SCAN_gap_without_the_coupling_eV": 2.04, "r²SCAN_gap_with_the_coupling_eV": 1.7, "valence_top_at": "near k = (0.24, 0, 0.99)", "conduction_bottom_at": "zone-boundary point k = (0, 0, 1)", "valence_spin_splitting_meV": 0, "valence_spin_splitting_coefficient_α_eV_Å": 0, "conduction_spin_splitting_meV": 0, "conduction_spin_splitting_coefficient_α_eV_Å": 0}, "ground_state": {"method": "r²SCAN", "program": "dft", "energy_above_hull_meV_per_atom": 55, "magnetic_order": "none"}, "notes_on_the_results": {"notes": ["Without the coupling, neither edge is a threefold level that lies clear of the other bands, so no split-off energy is given."]}, "run_times": {"this_property": ["r²SCAN+SOC single point with band energies (18 atoms, 3×3×3 k-mesh, with a search for the band edges over many further k-points): 8 s on 16 vCPUs (AMD EPYC)."]}}